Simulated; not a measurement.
{"formula": "Zr2MnAg", "space_group": "P4/mmm", "property": "electric field gradients and quadrupole couplings", "method": {"name": "r²SCAN", "program": "dft", "known_error": "In our tests on 74 crystals, none a known magnet or with a U, 83 quadrupole couplings lay typically 10% from the measured ones, but small ones can be far off, and in four salts with nearly degenerate d orbitals Fe's Mössbauer splittings were mostly 1.6 to 3 times too large."}, "notes": ["The gradients are for atoms at rest. Vzz is the tensor's principal value of largest size. A coupling is the size of eQVzz/h, for the isotope's tabulated quadrupole moment Q (Stone, IAEA, INDC(NDS)-0833, 2021).", "The gradients are those of the magnetic state, whose order, uneven filling of the orbitals or slight distortion can give a site a gradient or an asymmetry that the structure's symmetry forbids. Where it makes a site's atoms differ, the largest is given. An NQR line leaves out the hyperfine field of that order, which would split it.", "The remaining notes are on the crystal's structure and ground state.", "r²SCAN can give a metal moments that are too large, or that the real one lacks, and can choose the wrong order."], "caution": "Some of these results are doubtful; see the notes after them.", "structure": {"cell": {"a": 3.084, "c": 8.142}, "sites": [["Zr", "2g", 0, 0, 0.2365], ["Mn", "1c", 0.5, 0.5, 0], ["Ag", "1d", 0.5, 0.5, 0.5]], "relaxed_in": "r²SCAN", "starting_structure": "a calculated one from the Alexandria database"}, "values": {"sites": {"Zr": {"Vzz_1e21_V_per_m2": -1.15, "asymmetry": 0.0, "isotope": "91Zr", "quadrupole_coupling_size_MHz": 4.9, "highest_NQR_line_MHz": 1.47}, "Mn": {"Vzz_1e21_V_per_m2": -1.82, "asymmetry": 0.0, "Vzz_axis": "along c", "isotope": "55Mn", "quadrupole_coupling_size_MHz": 14.5, "highest_NQR_line_MHz": 4.35}, "Ag": {"Vzz_1e21_V_per_m2": -6.96, "asymmetry": 0.0}}}, "ground_state": {"method": "r²SCAN", "program": "dft", "energy_above_hull_meV_per_atom": 69, "magnetic_order": "ferrimagnetic"}, "notes_on_the_results": {"notes": ["By Löwdin's projections, Mn's d orbitals hold 5.57 electrons, and dxy + dx²−y² − (dxz + dyz)/2 − dz² is −0.04, with z along the axis of Vzz. These counts move charge from anions to cations, so they compare only between sites with like neighbours, and to about 0.03 electron. A positive imbalance makes Vzz more positive, but uneven p orbitals, which aren't counted, often outweigh it.", "At Zr and Ag, a coarser mesh of k-points may change the gradient by up to a quarter, or by 0.04 × 10²¹ V/m² where it is small."]}, "run_times": {"this_property": ["r²SCAN single point with electric field gradients, 2 runs (4 atoms, spin-polarised): 32 s (4,732 k-points) and 93 s (12,960 k-points) on 16 vCPUs (AMD EPYC).", "r²SCAN single point (4 atoms, 2,704 k-points, spin-polarised): 92 s on 4 vCPUs (AMD EPYC).", "Together these used 39 vCPU-minutes."]}}